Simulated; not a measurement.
{"guest": "S", "face": "IrSi(011)", "about": "S in place of Ir, from the face inwards. That bears on whether it gathers at the face of a growing film of IrSi, or is buried in it. The face was cut from the crystal with a = 5.56, b = 3.29, c = 6.27 Å, with Si outermost.", "method": "Plane-wave PAW DFT in VASP 6.6.1, with its usual datasets at 450 eV. rev-vdW-DF2 made the structures, from the proposals of the learned potential PET-MAD. RPBE, BEEF-vdW and r²SCAN+rVV10 are single points on those, with all lengths scaled to each one's own lattice. The face is an ideal one, in a small cell with no other defect, and energies are electronic unless they say otherwise. The slab is Ir32Si32, 10.3 Å thick with its lowest 20 atoms held, in a cell of 0.79 nm² by 24.1 Å. Its k-mesh is 3×3 for structures and 4×4 shifted for energies, which are extrapolated from a Gaussian smearing of 0.2 eV, and have a dipole correction. The slab's runs have no spin, and each state was tested for a magnet from one start in rev-vdW-DF2. Against rev-vdW-DF2's, lengths are +0.6% in RPBE, +0.3% in BEEF-vdW, -0.5% in r²SCAN+rVV10. The guest is counted from H2S less H2, in the gas, and the atom that it replaces from solid Ir, which needn't be in equilibrium with this compound.", "search": "One Ir atom was replaced in each of 3 of its planes. At each site, PET-MAD relaxed 32 starts up to 1.5 Å off the site, and DFT the lowest one or two that stayed within 2.4 Å of it and left the other atoms on theirs. Any structure in which whole planes of the film had slid was set aside, even if lower, since these values are for the unfaulted film. The guest may be lower between the atoms, on top of the face, or where a neighbour has filled the site, none of which is sought here, and nor is any barrier.", "known_errors": ["Our check against measurements, mostly quoted ones, had only lone atoms in pure metals, with no halogen and only two on a lattice site. It added the interstitials' zero-point energies. For the deepest H's energy against the enthalpy of solution in the bulk, in 14 cases (H), rev-vdW-DF2 was off by a mean 0.11 eV (24% of their mean size), and by 21% in the changes between them, which met our mark. The first figure is 42% in RPBE, 52% in BEEF-vdW and 23% in r²SCAN+rVV10. For the face's state against the deepest, beside the enthalpy of segregation, in 15 cases (C, S, Si and H), rev-vdW-DF2 was off by a mean 0.29 eV (23% of their mean size), and by 56% in the changes between them, which missed our mark. The first figure is 25% in RPBE, 25% in BEEF-vdW and 30% in r²SCAN+rVV10. Those on a lattice site were off by 0.70 eV (50%) and 0.75 eV (79%), against measurements that we had marked beforehand as weak.", "In random samples, the differences between a case's states and tops moved by a mean 0.01 eV (1% of their mean size) and at most 0.10 eV, in 174 cases, with two more k-points each way in rev-vdW-DF2. Lone atoms' formation energies then moved by a mean 0.01 eV (1% of their mean size) and at most 0.14 eV, in 171 cases. The Bader charges' grid wasn't tested.", "Our DFT code, a second code with its own datasets, differed on the energies between states and tops by a mean 0.02 eV (1% of their mean size) and at most 0.14 eV, in 122 cases, and in r²SCAN+rVV10 by a mean 0.02 eV (1% of their mean size) and at most 0.15 eV, in 122 cases. It didn't repeat the formation energies.", "On lattice sites, a larger slab moved those differences in rev-vdW-DF2 by a mean 0.11 eV (13% of their mean size) and at most 0.53 eV, in 18 cases, and the formation energies by a mean 0.09 eV (5% of their mean size) and at most 0.59 eV, in 20 cases.", "Between the atoms, a larger slab moved those differences in rev-vdW-DF2 by a mean 0.08 eV (4% of their mean size) and at most 0.37 eV, in 9 cases, and the formation energies by a mean 0.05 eV (4% of their mean size) and at most 0.20 eV, in 9 cases.", "With three times the starts, on the same potential, 1 of 119 states and 1 of 15 tops were new or over 0.05 eV lower."], "sites": [{"site_under_the_outermost_atoms_Å": 0.6, "the_guest_lies": "beside or over the vacancy, rather than in it", "formation_energy_eV": {"rev-vdW-DF2": 0.06, "RPBE": 0.72, "BEEF-vdW": 0.46, "r²SCAN+rVV10": 0.34, "range": "0.66 eV, 167% of their mean size", "signs": "agree"}, "energy_over_that_at_3.5_Å_eV": {"rev-vdW-DF2": -1.8, "RPBE": -1.77, "BEEF-vdW": -1.82, "r²SCAN+rVV10": -1.98, "range": "0.21 eV, 11% of their mean size", "signs": "agree"}, "in_rev-vdW-DF2": {"move_off_the_site_Å": 1.7, "height_over_the_clean_face's_outermost_atoms_Å": 0.89, "nearest_neighbours_Å": {"Si": [2.23], "Ir": [2.38]}, "bader_charge_e": -0.74, "largest_move_of_a_film_atom_Å": 0.42, "it_and_its_neighbours_Å": "S 0.00 0.00 0.89; Si 0.07 -2.03 -0.03; Ir 1.19 1.51 -0.52"}}, {"site_under_the_outermost_atoms_Å": 0.8, "the_guest_lies": "beside or over the vacancy, rather than in it", "formation_energy_eV": {"rev-vdW-DF2": 0.2, "RPBE": 0.87, "BEEF-vdW": 0.61, "r²SCAN+rVV10": 0.52, "range": "0.67 eV, 122% of their mean size", "signs": "agree"}, "energy_over_that_at_3.5_Å_eV": {"rev-vdW-DF2": -1.66, "RPBE": -1.62, "BEEF-vdW": -1.67, "r²SCAN+rVV10": -1.8, "range": "0.18 eV, 11% of their mean size", "signs": "agree"}, "in_rev-vdW-DF2": {"move_off_the_site_Å": 2.03, "height_over_the_clean_face's_outermost_atoms_Å": 0.98, "nearest_neighbours_Å": {"Si": [2.22], "Ir": [2.37]}, "bader_charge_e": -0.75, "largest_move_of_a_film_atom_Å": 0.27, "it_and_its_neighbours_Å": "S 0.00 0.00 0.98; Si -1.98 -0.42 0.07; Ir 1.24 1.52 -0.35"}}, {"site_under_the_outermost_atoms_Å": 3.5, "the_guest_lies": "in the site", "formation_energy_eV": {"rev-vdW-DF2": 1.87, "RPBE": 2.49, "BEEF-vdW": 2.27, "r²SCAN+rVV10": 2.32, "range": "0.62 eV, 28% of their mean size", "signs": "agree"}, "in_rev-vdW-DF2": {"move_off_the_site_Å": 0.71, "height_over_the_clean_face's_outermost_atoms_Å": -3.55, "nearest_neighbours_Å": {"Si": [2.22, 2.29, 2.5, 2.65], "Ir": [2.39]}, "bader_charge_e": -1.03, "largest_move_of_a_film_atom_Å": 0.43, "it_and_its_neighbours_Å": "S 0.00 0.00 -3.55; Si 0.39 0.35 -5.71; Si 1.87 -0.73 -2.43; Ir 1.63 1.74 -3.53; Si -0.57 2.17 -2.44; Si 0.44 -2.43 -4.50"}}], "doubts": ["Some of these results are doubtful; see the notes after them."], "notes_on_the_results": {"doubts": ["The state at 3.5 Å has a whole plane of the film shifted sideways by 0.3 Å, so its energy may depend on the slab's size."]}, "run_times": ["rev-vdW-DF2 single points on a crystal at several volumes in VASP, 2 runs (1 to 8 atoms): 359 to 931 s each on 16 vCPUs (AMD EPYC).", "RPBE single points on a crystal at several volumes in VASP, 2 runs (1 to 8 atoms): 35 to 225 s each on 16 vCPUs (AMD EPYC).", "BEEF-vdW single points on a crystal at several volumes in VASP, 2 runs (1 to 8 atoms): 226 to 875 s each on 16 vCPUs (AMD EPYC, Intel Xeon).", "r²SCAN+rVV10 single points on a crystal at several volumes in VASP, 2 runs (1 to 8 atoms): 80 to 589 s each on 16 vCPUs (AMD EPYC).", "a search with the learned potential PET-MAD, 4 runs (64 atoms): 68 to 80 s each on 16 vCPUs (AMD EPYC).", "rev-vdW-DF2 relaxation of a slab in VASP, with the learned potential PET-MAD choosing the steps, 7 runs (64 atoms): 681 to 1,583 s each on 16 vCPUs (AMD EPYC, Intel Xeon).", "rev-vdW-DF2 single point on a slab in VASP, with Bader's charges by critic2, 5 runs (64 atoms): 384 to 722 s each on 16 vCPUs (AMD EPYC, Intel Xeon).", "RPBE, BEEF-vdW and r²SCAN+rVV10 single points on a slab in VASP, 4 runs (64 atoms): 1,729 to 3,145 s each on 16 vCPUs (AMD EPYC, Intel Xeon).", "rev-vdW-DF2 test for spin in VASP, 4 runs (64 atoms): 1,222 to 1,787 s each on 16 vCPUs (AMD EPYC).", "rev-vdW-DF2 relaxation of a molecule, and its single points in four functionals, in VASP, 2 runs (2 to 3 atoms): 132 to 206 s each on 16 vCPUs (AMD EPYC)."]}